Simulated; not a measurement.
{"formula": "V2O3F3", "space_group": "P1", "property": "magnetic ground state among collinear orders", "method": {"name": "r²SCAN+U (U = 1 eV on V)", "program": "dft", "known_error": "On oxides and halides with a U in our tests, it told rightly whether a magnet has a net moment or is an antiferromagnet in 158 of 184, missed measured ordered moments by 0.3 μB on average, and gave an order to 10 of 11 that really have none. Its competing phases and elements may have used any of our builds. Put on one zero, their energies agreed within 0.13 meV per atom in nine of ten, but about one magnetic run in fifty ended in another state."}, "notes": ["The moments are spins alone, and a site's is that within a sphere whose radius is about 0.4 of its atom's shortest bond.", "A label such as V1 counts that element's sites, in the structure's order.", "A U can give moments to a compound with one d electron that really has none, as it does the metal SrVO₃, and VO₂, whose ions really pair."], "caution": "Some of these results are doubtful; see the notes after them.", "values": {"magnetic_order": "antiferromagnetic", "kind_of_order_is_decided_in_this_method": true, "net_moment_μB_per_formula_unit": 0.0, "site_moments_μB": {"V1": [0.79, -0.79], "V2": [0.67, -0.67], "V4": [0.11, -0.11], "V5": [0.73, -0.73], "V6": [0.08, -0.08], "O2": [0.12, -0.12], "O3": [0.05, -0.05], "O5": [0.14, -0.14], "O8": [0.06, -0.06], "O9": [0.15, -0.15]}, "list_of_orders": [{"order": "the ground state's order (spins opposed in none of the V1–V5 pairs at 3.52 Å, all at 3.65 Å, none of the V2–V5 pairs at 5.13 Å and none of the V1–V2 pairs at 6.63 Å)", "energy_meV_per_magnetic_atom": -1.7}, {"order": "spins opposed in none of the V1–V5 pairs at 3.52 Å, all at 3.65 Å, none of the V2–V5 pairs at 5.13 Å and all of the V1–V2 pairs at 6.63 Å", "energy_meV_per_magnetic_atom": -1.5}, {"order": "spins opposed in none of the V1–V5 pairs at 3.52 Å, all at 3.65 Å, all of the V2–V5 pairs at 5.13 Å and none of the V1–V2 pairs at 6.63 Å", "energy_meV_per_magnetic_atom": -1.2}, {"order": "parallel spins", "energy_meV_per_magnetic_atom": 0}, {"order": "spins opposed in all of the V1–V5 pairs at 3.52 Å, all at 3.65 Å, none of the V2–V5 pairs at 5.13 Å and all of the V1–V2 pairs at 6.63 Å", "energy_meV_per_magnetic_atom": 31}]}, "structure": {"cell": {"a": 5.112, "b": 5.151, "c": 12.957, "alpha": 89.4, "beta": 89.26, "gamma": 60.25}, "sites": [["V", "1a", 0, 0, 0], ["V", "1a", 0.0303, 0.0216, 0.4881], ["V", "1a", 0.3292, 0.3132, 0.8236], ["V", "1a", 0.3659, 0.3732, 0.3281], ["V", "1a", 0.6517, 0.6842, 0.1527], ["V", "1a", 0.691, 0.619, 0.6607], ["O", "1a", 0.0478, 0.4267, 0.7404], ["O", "1a", 0.1102, 0.2222, 0.4104], ["O", "1a", 0.2647, 0.6493, 0.4095], ["O", "1a", 0.2671, 0.1059, 0.9051], ["O", "1a", 0.3722, 0.764, 0.0749], ["O", "1a", 0.4738, 0.5864, 0.7466], ["O", "1a", 0.5882, 0.4183, 0.2446], ["O", "1a", 0.7791, 0.3351, 0.5827], ["O", "1a", 0.7978, 0.9146, 0.0782], ["F", "1a", 0.021, 0.5672, 0.2464], ["F", "1a", 0.1126, 0.6734, 0.9042], ["F", "1a", 0.3676, 0.9195, 0.5803], ["F", "1a", 0.4407, -0.0047, 0.2493], ["F", "1a", 0.6201, 0.0132, 0.7441], ["F", "1a", 0.6764, 0.0777, 0.4111], ["F", "1a", 0.6854, 0.2639, 0.909], ["F", "1a", 0.9323, 0.7659, 0.578], ["F", "1a", 0.9535, 0.341, 0.0757]], "relaxed_in": "r²SCAN+U (U = 1 eV on V)", "starting_structure": "a calculated one from the Materials Project"}, "ground_state": {"method": "r²SCAN+U", "program": "dft", "energy_above_hull_meV_per_atom": 16}, "notes_on_the_results": {"notes": ["By their coarse meshes of k-points, the list's energies can be several meV off.", "Another structure of this formula, one built by analogy in space group P-1, is large and not calculated here, and lies about 10 meV per atom below the crystal by learned potentials' estimate. The estimate rests on a structure that a learned potential relaxed, and DFT didn't.", "Spins are parallel out to 3.52 Å, and opposed in all of the V1–V5 pairs at 3.65 Å and in none of the V1–V1 pairs at 5.11 Å. The spins form (010) layers 1.5 to 3.0 Å apart, two up and two down. The pairs that O or F bridges at over 140° are V–O–V at 3.52 Å (160 to 161°), all parallel; and V–F–V at 3.65 Å (141°), all opposed.", "This is the lowest state found from 34 collinear starts. The list's distances and energies, per magnetic atom, are from rougher runs with fewer k-points, on the structure relaxed from parallel spins. With the full k-points, and relaxed only where that promised a gain, this state lies 1.7 meV per magnetic atom below parallel spins. Relaxing this order promised next to no gain, so its structure is the one to which the parallel start relaxed. The list leaves out further states, from −0.9 up. The atoms that count as magnetic here are half of the V.", "The electrons with a U may settle in several states, and this is the lowest that a search found in this cell."]}}